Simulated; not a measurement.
{"formula": "NbRhPt2", "space_group": "P4/mmm", "property": "optical response and colour of a metal", "method": {"name": "r²SCAN", "program": "dft", "known_error": "In our tests on 21 metals, its reflectance near 633 nm missed the measured one by 4 percentage points in the median, but by 19 to 28 in copper, TiN and AuAl₂, and in an earlier test by 38 in VN."}, "notes": ["The spectrum is that of independent particles, without local fields or spin–orbit coupling. The free electrons' damping isn't calculated, but taken as 0.1 eV. The transitions between bands are smeared by 0.1 eV, and their lifetimes, which would smooth peaks and dips, are left out.", "A reflectance is a flat surface's at normal incidence, and the colour is that of its mirror reflection in daylight. They and ε are means over polarisations. The film is free-standing and has that mean ε, and the sunlight is AM1.5G. The sphere is far smaller than the wavelength, and a value for a range is a mean over photon energy.", "The lowest plasmon is taken as the first energy at which ε₁ rises through zero with an ε₂ under 2, or under 5 if that zero is sharp. The strongest peak of energy loss can lie far higher. Over 8 eV ε₁ often grazes zero, so the plasmon can be many eV wide, and another zero could have counted. Its energy hasn't been tested against measurement."], "values": {"unscreened_plasma_energy_of_free_electrons_eV": 3.13, "least_unscreened_plasma_energy_over_polarisations_eV": 2.97, "polarisation_of_plasmon_and_onset": "along c", "lowest_plasmon_eV": 12.91, "interband_onset_eV": null, "reflectance_percent": {"450 nm": 62, "550 nm": 61, "633 nm": 62, "650 nm": 63}, "permittivity_at_633_nm": {"ε1": 14, "ε2": 43}, "interband_ε2": {"0.5 eV": 41, "0.75 eV": 53, "1 eV": 40, "1.25 eV": 31, "1.5 eV": 30, "2 eV": 42, "3 eV": 41, "5 eV": 8.4}, "colour_CIELAB": {"L*": 82, "a*": 2, "b*": -1, "C*": 2}, "sunlight_absorbed_by_an_opaque_piece_percent": 39, "daylight_through_a_10_nm_film_percent": 10, "width_of_hyperbolic_range_eV": 0.0, "absorption_of_a_small_sphere_in_water_um2_per_um3": {"400 to 700 nm": 6.2, "700 to 1350 nm": 2.6}, "mean_interband_ε2_from_800_to_2500_nm": 40}, "structure": {"cell": {"a": 3.9, "c": 4.008}, "sites": [["Nb", "1a", 0, 0, 0], ["Rh", "1c", 0.5, 0.5, 0], ["Pt", "2e", 0, 0.5, 0.5]], "relaxed_in": "r²SCAN", "starting_structure": "a calculated one from the Alexandria database"}, "ground_state": {"method": "r²SCAN", "program": "dft", "energy_above_hull_meV_per_atom": 29, "magnetic_order": "none"}, "notes_on_the_results": {"notes": ["The free electrons' plasma energy is 3.13 eV (3.0 across c and 3.4 along c). The plasmon is given for light polarised along c, where the crystal conducts best. That polarisation's ε₁ first rises through zero at 0.42 eV, but with an ε₂ of 56 that is too damped to count as a plasmon. The lowest zero that is sharp, or has little loss, is the plasmon at 12.91 eV.", "Up to 8 eV, the mean ε₂ of the transitions between bands has local peaks of 54 at 0.7 eV and 44 at 1.8 eV. For light polarised along c, the ε₂ of the transitions between bands is already over 1 at 0.3 eV, the lowest energy that is looked at, so no onset is given. A clear window, in which it stays under 1 just above the plasmon, is looked for only where the plasmon lies under 5 eV.", "The absorption of a small sphere of it in water has no strong, clear peak between 0.5 and 5 eV, but rises to 50 μm² per μm³ by 5 eV. The sphere's plasmon needs ε₁ near −3.5 and a small ε₂.", "From 2.79 eV to 3.02 eV, ε₁ is negative for one polarisation and positive for another, and that is the widest of several such stretches. But to count as hyperbolic it has to be larger in size than ε₂ in both, and no such range is 0.05 eV wide. Within that stretch it comes nearest at 2.96 eV, where ε is −4.8 + 40i across c and 4.8 + 42i along c."]}, "run_times": {"this_property": ["r²SCAN single point with independent-particle optics (4 atoms, 972 k-points, 486-point k-mesh for the optics, 74 bands, k·p interpolation between the k-points): 77 s on 4 vCPUs (AMD EPYC)."]}}